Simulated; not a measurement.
{"formula": "CsCdAmTe3", "space_group": "Cmcm", "property": "magnetic ground state among collinear orders", "method": {"name": "r²SCAN+rVV10", "program": "dft", "known_error": "On compounds of Ce, Yb and the actinides in our tests, it told rightly whether a magnet has a net moment or is an antiferromagnet in 29 of 41, and gave moments to 30 of 43 that have no magnetic order."}, "notes": ["The moments are spins alone, and a site's is that within a sphere whose radius is about 0.4 of its atom's shortest bond.", "A label such as Te1 counts that element's sites, in the structure's order.", "The values with spin–orbit coupling rest on a further run, with no atom moved and the spins started along c. All the others leave it out.", "The polarisation is averaged over about 0.1 eV.", "Nearly all the compounds of Am from which the hull is built are copies of like elements' compounds, so a missing competing phase is likelier than usual.", "A partly filled 5f shell has several states in r²SCAN, and a calculation can end in one that is up to 0.1 eV per atom above the lowest, with another gap and another ranking of the magnetic orders. In our tests, r²SCAN's volumes for metals with moments on americium ran from 4 to 15% too large. In our tests against measurement, r²SCAN bound trivalent americium too weakly, by about 0.8 eV for each Am atom, and tetravalent by 0.4. So it can make americium divalent where it really isn't.", "The moments on americium are the spins alone, without the orbital moment. In trivalent americium, the usual kind, the orbital moment cancels the spin, so americium may really have no moment.", "r²SCAN+rVV10 can give a metal moments that are too large, or that the real one lacks, and can choose the wrong order."], "caution": "Some of these results are doubtful; see the notes after them.", "values": {"magnetic_order": "ferromagnetic", "kind_of_order_is_decided_in_this_method": false, "net_moment_μB_per_formula_unit": 6.0, "magnetisation_T": 0.31, "site_moments_μB": {"Am": 6.24, "Te1": -0.07, "Te2": -0.12}, "spin_polarisation_at_fermi_level_percent": 100, "whole_band_gap_of_the_insulating_spin_eV": 2.37, "with_spin_orbit": {"sizes_of_spin_moments_μB": {"Am": 6.02}, "net_spin_moment_μB_per_formula_unit": 5.89}, "without_it_on_the_same_k_points": {"sizes_of_spin_moments_μB": {"Am": 6.24}, "net_spin_moment_μB_per_formula_unit": 6.0}, "list_of_orders": [{"order": "parallel spins", "energy_meV_per_magnetic_atom": 0}, {"order": "spins opposed in none of the Am–Am pairs at 4.57 Å, none at 5.98 Å and all at 8.61 Å", "energy_meV_per_magnetic_atom": 0.8}, {"order": "spins opposed in none of the Am–Am pairs at 4.57 Å, half at 5.98 Å and none at 8.61 Å", "energy_meV_per_magnetic_atom": 11.9}, {"order": "spins opposed in none of the Am–Am pairs at 4.57 Å, half at 5.98 Å and all at 8.61 Å", "energy_meV_per_magnetic_atom": 12.1}, {"order": "spins opposed in none of the Am–Am pairs at 4.57 Å, all at 5.98 Å and none at 8.61 Å", "energy_meV_per_magnetic_atom": 22}]}, "structure": {"cell": {"a": 4.573, "b": 16.602, "c": 11.96}, "sites": [["Cs", "4c", 0, 0.2528, 0.25], ["Cd", "4c", 0, 0.5397, 0.25], ["Am", "4a", 0, 0, 0], ["Te", "4c", 0, 0.9351, 0.25], ["Te", "8f", 0, 0.3734, 0.549]], "relaxed_in": "r²SCAN+rVV10", "starting_structure": "a guess, made by putting other elements into another crystal's structure, with its cell estimated from like compounds, by learned potentials and a fit to DFT's volumes"}, "ground_state": {"method": "r²SCAN+rVV10", "program": "dft", "energy_above_hull_meV_per_atom": 2}, "notes_on_the_results": {"notes": ["By their coarse meshes of k-points, the list's energies can be several meV off.", "The magnetic order is undecided, since the lowest states are too close to rank with confidence. One of them has opposed spins and no net moment, and the values are for another. The pairs that Te bridges at over 140° are Am–Te–Am at 5.98 Å (140°).", "This is the lowest state found from nine collinear starts. The list's distances and energies, per Am, are from rougher runs with fewer k-points, on the structure relaxed from parallel spins. With the two compared states relaxed and with the full k-points, the best other state lies 0.3 meV per Am higher. The list leaves out further states, from +22 up.", "It is a half-metal, with its gap in the minority spin. DFT can miss strong correlation in the 5f bands of americium, so the real states at the Fermi level may be quite different."]}}